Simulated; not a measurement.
{"formula": "Ba3Pt2Sn3", "space_group": "Cmcm", "property": "Mössbauer parameters", "of": {"nucleus": "119Sn"}, "method": {"name": "r²SCAN", "program": "dft", "known_error": "In our tests its isomer shifts missed 27 measured ones by 0.12 mm/s on average, and its splittings were typically a quarter off, and too large for tin(II)."}, "notes": ["The parameters are for atoms at rest. Velocities are for the γ ray of 23.87 keV. The splitting has the sign of eQVzz, for the excited level's tabulated quadrupole moment Q of −132 mb (Stone, IAEA, INDC(NDS)-0833, 2021). A site's number counts its element's sites in the structure's order.", "The isomer shift is against CaSnO₃ or SnO₂, from the density at the nucleus by a straight line that is fitted to the measured shifts of 27 sites. How well it ranks similar crystals hasn't been tested.", "Spin–orbit coupling is left out, which can move the gradients at and beside Pt and Sn. In our tests it moved some heavy elements' by next to nothing, and Bi's in Bi₂Se₃ by over half."], "values": {"sites": {"Sn1": {"isomer_shift_mm_per_s": 1.93, "quadrupole_splitting_mm_per_s": 0.32, "Vzz_1e21_V_per_m2": -3.52, "asymmetry": 0.75, "Vzz_axis": "along b"}, "Sn2": {"isomer_shift_mm_per_s": 1.97, "quadrupole_splitting_mm_per_s": 0.65, "Vzz_1e21_V_per_m2": -7.5, "asymmetry": 0.52, "Vzz_axis": "at 41° to its shortest bond (to Pt)"}}, "mean_isomer_shift_mm_per_s": 1.96}, "structure": {"cell": {"a": 4.702, "b": 12.256, "c": 17.08}, "sites": [["Ba", "4c", 0, 0.1546, 0.25], ["Ba", "8f", 0, 0.4517, 0.1068], ["Pt", "8f", 0, 0.2546, 0.6092], ["Sn", "4c", 0, 0.8545, 0.25], ["Sn", "8f", 0, 0.1763, 0.0406]], "relaxed_in": "r²SCAN", "starting_structure": "a calculated one from the Alexandria database"}, "ground_state": {"method": "r²SCAN", "program": "dft", "energy_above_hull_meV_per_atom": 91, "magnetic_order": "none"}, "notes_on_the_results": {"notes": ["By Löwdin's projections, Sn1's valence shell holds 1.37 s and 2.99 p electrons, of which the p orbital along the axis of Vzz holds 1.05 electrons, and the two across it 0.97 each on average; Sn2's valence shell holds 1.43 s and 2.73 p electrons, of which the p orbital along the axis of Vzz holds 0.97 electrons, and the two across it 0.88 each on average. These counts move charge from anions to cations, so they compare only between sites with like neighbours, and to about 0.03 electron. In our tests an imbalance of under 0.2 electron followed the gradient poorly. In a few test crystals an s electron was worth about +3.6 mm/s of shift, and a p electron −0.4."]}, "run_times": {"this_property": ["r²SCAN single point with electric field gradients, 2 runs (16 atoms): 25 s (192 k-points) and 44 s (480 k-points) on 16 vCPUs (Intel Xeon).", "r²SCAN single point (16 atoms, 192 k-points): 30 s on 16 vCPUs (Intel Xeon).", "Together these used 26 vCPU-minutes."]}}